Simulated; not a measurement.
{"formula": "LiGeVO5", "space_group": "P2_1/m", "property": "Bader charges", "method": {"name": "r²SCAN, with Bader's analysis of the density", "program": "our DFT code", "known_error": "In our tests on over 100 crystals, our DFT code's and VASP's mean charges of an element differed by 0.01 e in the median, and by about 0.3 e at most, in perchlorates, where our DFT code's match a calculation with all the electrons."}, "notes": ["Sites are numbered by element in the order of the structure's list, and are given only where an element's atoms differ by 0.05 e or more.", "A Bader charge is not an oxidation state: in a salt it's usually smaller, and in an alloy it also counts how the atoms share the space.", "Our own script averages the atoms' charges, and gives any maximum of the density on a bond between two like atoms of a non-metal or metalloid to those atoms.", "The remaining notes are on the crystal's structure and ground state.", "In a chromate or an alkali metal's vanadate, the gap in r²SCAN can be too wide, as four were by 15 to 23% in our tests."], "caution": "The crystal's structure or ground state is in some doubt; see the notes after the results.", "structure": {"cell": {"a": 4.693, "b": 6.304, "c": 6.529, "beta": 94.64}, "sites": [["Li", "2a", 0, 0, 0], ["Ge", "2e", 0.4777, 0.25, 0.7522], ["V", "2e", 0.6113, 0.25, 0.2491], ["O", "2e", 0.2736, 0.25, 0.1876], ["O", "2e", 0.6423, 0.25, 0.5216], ["O", "2e", 0.7412, 0.25, 0.955], ["O", "4f", 0.2577, 0.0257, 0.7659]], "relaxed_in": "r²SCAN", "starting_structure": "a calculated one from the Alexandria database"}, "values": {"mean_charges_e": {"Li": 0.91, "Ge": 2.5, "V": 2.34, "O": -1.15}, "charges_of_unlike_sites_e": {"O1": -0.88, "O2": -1.14, "O3": -1.32, "O4": -1.2}, "mean_basin_volumes_Å3": {"Li": 3.0, "Ge": 7.7, "V": 7.0, "O": 15.6}}, "ground_state": {"method": "r²SCAN", "program": "our DFT code", "energy_above_hull_meV_per_atom": 53, "magnetic_order": "none"}, "notes_on_the_results": {"notes": ["The remaining notes are on the crystal's structure and ground state.", "Learned potentials relaxed some other structures of this formula and put them higher, and DFT didn't calculate them, so one may still be lower."]}, "run_times": {"this_property": ["Our DFT code, r²SCAN single point with Bader charges (16 atoms, 200 k-points): 4 s on 16 vCPUs (AMD EPYC)."]}}